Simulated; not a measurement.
{"formula": "YSb", "space_group": "Fm-3m", "property": "phonon-limited electrical resistivity", "method": {"name": "Harmonic phonons and their coupling to the electrons by linear response in PBEsol, with spin–orbit coupling, and then the Boltzmann equation, whose result our own script scales to the converged plasma energy", "program": "dft", "known_error": "In our tests on 16 heavy metals it gave 0.6 to 1.3 times the measured resistivities, and typically 0.85 times."}, "notes": ["The mesh of phonons stands for a supercell 13 Å wide. The electrons' smearing of 0.4 eV, with which the phonons were calculated, can hide a weak charge-density wave. For the sums over the Fermi surface, the phonons and their coupling were interpolated onto a much denser mesh.", "In our tests on 19 superconductors, which were without spin–orbit coupling, λ in PBEsol missed the value inferred from experiment by a factor of 1.4 on average.", "It's in PBEsol since the DFT code's linear response in r²SCAN doesn't take spin–orbit coupling."], "caution": "Some of these results are doubtful; see the notes after them.", "values": {"resistivity_300K_microohm_cm": 20, "resistivity_rise_300K_percent_per_K": 0.36, "resistivity_77K_microohm_cm": 3.1, "resistivity_of_8nm_wire_along_best_of_three_axes_300K_microohm_cm": null, "current_weighted_mean_free_path_300K_nm": 26, "drude_lifetime_300K_fs": 35, "electronic_thermal_conductivity_by_wiedemann_franz_300K_W_per_m_K": 37, "plasma_energy_eV": 2.7, "root_mean_square_fermi_speed_1e6_m_per_s": 0.72, "states_of_both_spins_at_fermi_level_per_eV_per_atom": 0.15, "electron_phonon_coupling_lambda": 0.11, "transport_electron_phonon_coupling": 0.12, "phonon_energy_below_which_half_of_the_transport_coupling_lies_meV": 20, "phonon_energy_below_which_half_of_the_resistivity_at_77K_lies_meV": 19}, "structure": {"cell": {"a": 6.183}, "sites": [["Y", "4a", 0, 0, 0], ["Sb", "4b", 0.5, 0.5, 0.5]], "relaxed_in": "r²SCAN+rVV10", "starting_structure": "a measured one from the Crystallography Open Database"}, "ground_state": {"method": "r²SCAN+rVV10", "program": "dft", "energy_above_hull_meV_per_atom": 0, "magnetic_order": "none"}, "notes_on_the_results": {"notes": ["The values aren't for the structure given, but for the one to which it relaxes again in PBEsol without dispersion forces or spin–orbit coupling, where its volume is 3.2% smaller.", "In μΩ cm, the resistivity is 1207 times the transport coupling, λ_tr, over the square of the plasma energy in eV, times 0.96 for how fully 300 K excites the phonons, and times 0.99 for the rest: the current favours the states that scatter least, and the bands change within kT of the Fermi level. The rise with temperature and the value at 77 K are by Ziman's formula, which at 77 K lay 10 to 80% above the full Boltzmann equation in our tests.", "A square wire 8 nm wide along an edge of the cubic cell would have 62.9 μΩ cm, if its walls scatter every electron diffusely. That isn't converged, so it isn't among the values.", "The mean free path isn't scaled to the converged plasma energy, and its convergence with the mesh for the Fermi surface wasn't checked. With an eighth of the points on the mesh for the Fermi surface, the resistivity comes out 4% lower, and the wire's differs by 36%. The full mesh's density of states is within 3% of the converged one. The phonons' own mesh wasn't refined. The phonons were calculated directly at none of the wavevectors that would double the primitive cell, so an instability there could be missed."]}, "run_times": {"this_property": ["PBEsol single point (2 atoms, 6×6×6 k-mesh): 4 s on 4 vCPUs (AMD EPYC).", "PBEsol relaxation, 2 runs (2 atoms): 7 s (12×12×12 k-mesh, 4 steps) and 10 s (15×15×15 k-mesh, 3 steps) on 4 vCPUs (AMD EPYC).", "PBEsol+SOC DFPT electron–phonon coupling with its ground state, Boltzmann resistivity and Eliashberg equations (2 atoms, 9×9×9 k-mesh, 3×3×3 q-mesh, 22×22×22 fine k- and q-mesh): 7.0 min on 16 vCPUs (AMD EPYC).", "Together these used 1.9 vCPU-hours."]}}